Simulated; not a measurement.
{"formula": "CeMnAsO", "space_group": "P4/nmm", "property": "surface energy and band edges", "of": {"face": "(1 0 3)", "termination": "MnAsO, with Ce at 0.23 Å beneath it as cut"}, "method": {"name": "r²SCAN on a slab", "program": "dft"}, "notes": ["The cut breaks 9.7 Mn–As (2.53 to 2.54 Å), 6.5 Ce–As (3.38 Å) and 3.2 Ce–O (2.37 Å) bonds per nm², besides 3.2 Mn–Mn (2.89 Å) contacts, for the two new faces together.", "The slab is bare and stoichiometric. A learned potential (PET-OMat) chose its cut and starting positions, from which r²SCAN relaxed it.", "The remaining notes are on the crystal's structure and ground state.", "r²SCAN leaves the 4f electron of trivalent Ce at the Fermi level, which can make an insulator a metal. A partly filled 4f shell has several states in r²SCAN, and a calculation can end in one that is up to 0.1 eV per atom above the lowest.", "Beside the open 4f shell of trivalent Ce, Eu or Yb, the gap in r²SCAN usually opens at the 4f levels, and was 4 to 8 times too narrow in our tests on five oxides.", "r²SCAN can choose the wrong magnetic order, or give one to a crystal that really has none."], "caution": "Some of these results are doubtful; see the notes after them.", "structure": {"origin_choice": 2, "cell": {"a": 4.082, "c": 8.903}, "sites": [["Ce", "2c", 0.25, 0.25, 0.3672], ["Mn", "2a", 0.75, 0.25, 0], ["As", "2c", 0.25, 0.25, 0.8307], ["O", "2b", 0.75, 0.25, 0.5]], "relaxed_in": "r²SCAN", "starting_structure": "a calculated one from the Materials Project", "slab": {"atoms": 40, "thickness_A": 12.0, "surface_cell": {"a": 4.08, "b": 15.14, "gamma": 90.0}}}, "values": {"surface_energy_J_per_m2": null, "ionisation_energy_eV": null, "electron_affinity_eV": null}, "ground_state": {"method": "r²SCAN", "program": "dft", "energy_above_hull_meV_per_atom": 0, "magnetic_order": "antiferromagnetic"}, "notes_on_the_results": {"notes": ["Those differ slightly, which adds to the error of any difference between the runs, and can by itself fail a check.", "The slab, or the cell that it's set against, may not have kept the crystal's state of spins and orbitals. So its figures are unreliable, and none is given as a value.", "The remaining notes are on the crystal's structure and ground state.", "In its magnetic order, a distortion shifts atoms by up to 0.02 Å, which is averaged out in the structure that is given."], "on_the_method": {"known_error": "None applies, since it gives no value."}}, "run_times": {"this_property": ["The learned potential PET-OMat, first guess at the structure, which DFT may not use (8 atoms): 10 s on 4 vCPUs (Intel Xeon).", "The learned potential PET-OMat, screening and relaxations of candidate slabs, 4 runs (at most 96 atoms): from 47 s (1 face) to 1.7 min (12 faces) on 16 vCPUs, summing to 4.4 min.", "r²SCAN single point, with its SCF unconverged, 2 runs (spin-polarised, cell with vacuum): 49 min (48 atoms, 25 k-points) and 1.9 h (40 atoms, 56 k-points) on 16 vCPUs (Intel Xeon).", "r²SCAN single point, unfinished (48 atoms, 25 k-points, spin-polarised, cell with vacuum): 5.0 h on 32 vCPUs (Intel Xeon).", "r²SCAN relaxation in a fixed cell (48 atoms, 12 k-points, spin-polarised, cell with vacuum, 9 steps): 10 min on 16 vCPUs (AMD EPYC).", "r²SCAN single point (48 atoms, 14 k-points, spin-polarised, cell with vacuum): 13 min on 16 vCPUs (Intel Xeon).", "r²SCAN single point, 2 runs (spin-polarised): 3.1 min (16 atoms, 140 k-points) and 9.2 min (8 atoms, 1,512 k-points) on 16 vCPUs (Intel Xeon).", "r²SCAN single point (40 atoms, 56 k-points, spin-polarised, cell with vacuum): 3.1 h on 32 vCPUs (Intel Xeon).", "r²SCAN relaxation in a fixed cell, unfinished (80 atoms, 12 k-points, spin-polarised, cell with vacuum): 5.7 h on 16 vCPUs (Intel Xeon).", "r²SCAN relaxation in a fixed cell, with its SCF unconverged, 2 runs (40 atoms, spin-polarised, cell with vacuum): 22 min (12 k-points) and 39 min (27 k-points) on 16 vCPUs (Intel Xeon).", "r²SCAN relaxation in a fixed cell, 2 runs (40 atoms, spin-polarised, cell with vacuum): 2.9 h (27 k-points, 10 steps) and 4.0 h (12 k-points, 9 steps) on 32 vCPUs.", "r²SCAN single point with band energies, 2 runs (8 atoms, bands at 1 k-point, spin-polarised): 1.7 min (75 k-points) and 2.7 min (128 k-points) on 4 vCPUs (Intel Xeon).", "HSE06 single point with band energies (8 atoms, 75 k-points, bands at 5 k-points, spin-polarised): 5.1 min on 16 vCPUs (Intel Xeon).", "Together these used 641 vCPU-hours.", "These runs were for 3 cuts of its faces together."]}}